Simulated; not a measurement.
{"formula": "LiHgInBr4", "space_group": "C2/m", "property": "orbital make-up of the electronic states", "method": {"name": "r²SCAN+rVV10, with Löwdin's projections of the states", "program": "our DFT code", "known_error": "In our tests on 61 crystals, our DFT code and VASP agreed within 0.05 eV on a centre and 1 point on a share nine times in ten, but another choice of orbitals often changes a share by 10 to 60% of itself, and typically moves a centre by 0.1 eV, or by 0.3 for an early metal's d and 0.7 for a metal's p."}, "notes": ["Our DFT code projects the states on free atoms' orbitals, made orthogonal by Löwdin's method, and our own script averages over energy, so counts and shares are approximate.", "A shell's centre is the mean energy of the middle 80% of its filled states, over all its element's atoms, and its marks are the means around their 10% and 90% points. Its count includes its share of the bonds, so a formally empty shell has one too.", "Energies are from the valence-band top, and states are counted down to −17 eV. A shell may have gaps between its marks, so its centre is a mean and needn't be a level. Weight in a distant band can pull a mark far out, and the centre too.", "The shares of the highest filled and the lowest empty state are means over any states that are degenerate with them. Those within 0.3 eV can differ, since a flatter band nearby can outweigh that state.", "These states are calculated without spin–orbit coupling, which would split Br 4p, Hg 5d and In 5p.", "The remaining notes are on the crystal's structure and ground state.", "The gap of a halide in r²SCAN+rVV10 is typically 25 to 35% too narrow, by our tests."], "caution": "Some of these results are doubtful; see the notes after them.", "structure": {"cell": {"a": 12.661, "b": 7.752, "c": 10.066, "beta": 110.48}, "sites": [["Li", "4i", 0.2434, 0, 0.2182], ["Hg", "4i", 0.431, 0, 0.7094], ["In", "4i", 0.1519, 0, 0.7678], ["Br", "4i", 0.0354, 0, 0.1959], ["Br", "4i", 0.3107, 0, 0.007], ["Br", "8j", 0.1588, 0.2579, 0.618]], "relaxed_in": "r²SCAN+rVV10", "starting_structure": "a calculated one from the Alexandria database"}, "values": {"filled_shells": {"Hg 5d": {"electrons_per_atom": 10.0, "centre_eV": -4.23, "lower_mark_eV": -4.3, "upper_mark_eV": -4.0}, "In 5s": {"electrons_per_atom": 0.9, "centre_eV": -6.89, "lower_mark_eV": -15.1, "upper_mark_eV": -5.3}, "In 5p": {"electrons_per_atom": 1.5, "centre_eV": null, "lower_mark_eV": null, "upper_mark_eV": -2.7}, "Br 4p": {"electrons_per_atom": 5.4, "centre_eV": -2.5, "lower_mark_eV": -4.3, "upper_mark_eV": -1.5}}, "shares_within_0.3_eV_of_the_valence_band_top_percent": {"Br 4p": 23, "In 5p": 1, "In 5s": 1, "the rest": 75}, "shares_within_0.3_eV_of_the_conduction_band_bottom_percent": {"In 5s": 46, "Br 4p": 37, "In 5p": 1, "the rest": 16}, "shares_of_the_highest_filled_state_percent": {"Br 4p": 25, "In 5p": 1, "the rest": 73}, "shares_of_the_lowest_empty_state_percent": {"In 5s": 48, "Br 4p": 36, "the rest": 16}}, "ground_state": {"method": "r²SCAN+rVV10", "program": "our DFT code", "energy_above_hull_meV_per_atom": 125, "magnetic_order": "none"}, "notes_on_the_results": {"notes": ["Part of In 5p lies far down, among the s bands, which pull its lower mark down to −15.2 eV, and can pull its centre too, which comes out at −6.50 eV, so neither is given as a value.", "The rest of the states lies in shells that aren't named, such as most elements' outer s, or in no orbital, as between the atoms. At the valence-band top it is so large that the named shells are a poor description. Most metals' empty p shells aren't projected on, so their neighbours' counts and shares take in part of that weight.", "The remaining notes are on the crystal's structure and ground state.", "The crystal's strongest bonds, judged by their lengths, formed layers before its relaxation, and now form a three-dimensional network."]}, "run_times": {"this_property": ["Our DFT code, r²SCAN+rVV10 single point with density of states (14 atoms, 48 k-points, 486-point k-mesh for the density of states): 35 s on 16 vCPUs (Intel Xeon)."]}}